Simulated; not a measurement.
{"formula": "Sr2YGaTe5", "space_group": "Cmc2_1", "property": "relaxed structure and formation energy", "method": {"name": "r²SCAN+rVV10", "program": "dft"}, "notes": ["A learned potential took the relaxation's first steps, and DFT finished it. No distortion of lower symmetry was looked for, except any that an order of spins or orbitals brings, so the crystal may be unstable against one.", "The values with spin–orbit coupling rest on a further run, with no atom moved. All the others leave it out.", "The hull is built from a list of measured and predicted phases of these elements, in the same method. Most of those were relaxed by a learned potential and then loosely by DFT, which in a few left the potential's cell as it was.", "In our tests the cohesive energies of 22 transition metals missed by 0.4 eV per atom on average, and a compound carries its elements' errors in proportion.", "A label such as Sr1 counts that element's sites, in the structure's order.", "Our list of phases has no other structure of this formula, so none was compared.", "Without spin–orbit coupling, a narrow gap in r²SCAN+rVV10 of a compound of Sb, Te, Hg or Tl can be too wide as well as too narrow.", "With spin–orbit coupling a gap in r²SCAN+rVV10 is usually too narrow, so it needn't be nearer the real one than the gap without."], "structure": {"cell": {"a": 4.355, "b": 19.865, "c": 13.715}, "sites": [["Sr", "4a", 0, 0.1194, 0], ["Sr", "4a", 0, 0.1249, 0.3582], ["Y", "4a", 0, 0.2048, 0.6582], ["Ga", "4a", 0, 0.4404, 0.2521], ["Te", "4a", 0, 0.0438, 0.6399], ["Te", "4a", 0, 0.2937, 0.0055], ["Te", "4a", 0, 0.3134, 0.319], ["Te", "4a", 0, 0.3555, 0.6774], ["Te", "4a", 0, 0.4981, 0.9167]], "relaxed_in": "r²SCAN+rVV10", "before_relaxation": {"source": "a calculated one from the Alexandria database", "space_group": "Cmc2_1", "cell": {"a": 4.393, "b": 20.192, "c": 13.778}, "sites": [["Sr", "4a", 0, 0.1198, 0], ["Sr", "4a", 0, 0.124, 0.3598], ["Y", "4a", 0, 0.2059, 0.6578], ["Ga", "4a", 0, 0.4391, 0.2481], ["Te", "4a", 0, 0.0465, 0.6339], ["Te", "4a", 0, 0.2926, 0.0048], ["Te", "4a", 0, 0.3134, 0.3182], ["Te", "4a", 0, 0.3551, 0.6779], ["Te", "4a", 0, 0.4992, 0.9143]]}}, "values": {"formation_energy_eV_per_atom": -1.481, "energy_above_hull_meV_per_atom": 9, "cohesive_energy_eV_per_atom": 4.12, "band_gap_eV": 0.86, "gap_is_direct": true, "least_direct_gap_eV": 0.86, "density_g_per_cm3": 5.44, "volume_Å3_per_atom": 32.96, "magnetic_order": "none", "formation_energy_with_spin_orbit_eV_per_atom": -1.472, "band_gap_with_spin_orbit_eV": 0.62, "least_direct_gap_with_spin_orbit_eV": 0.62, "dimensions_of_bonding": 3, "is_polar": true, "nearest_neighbours_Å": {"Ga–Te": 2.57, "Y–Te": 3.0, "Sr–Te": 3.3}, "neighbours": {"Sr1": "8 Te at 3.30 to 3.77 Å", "Sr2": "8 Te at 3.32 to 4.18 Å [1 more Te at 4.49 Å]", "Y": "6 Te at 3.00 to 3.21 Å [YTe₆ octahedron, angles 87 to 93°]", "Ga": "4 Te (1 at 2.57, 1 at 2.68 and 2 at 2.69 Å) [GaTe₄ tetrahedron, angles 98 to 117°]", "Te1": "2 Ga at 2.69 Å (108° apart), 1 Y at 3.21 Å and 2 Sr at 3.77 and 4.18 Å", "Te2": "2 Y at 3.02 Å (92° apart) and 3 Sr (2 at 3.38 and 1 at 3.46 Å)", "Te3": "1 Ga at 2.68 Å, 2 Y at 3.12 Å and 3 Sr (2 at 3.56 and 1 at 3.78 Å)", "Te4": "1 Y at 3.00 Å and 4 Sr (2 at 3.30 and 2 at 3.32 Å)", "Te5": "1 Ga at 2.57 Å and 4 Sr (2 at 3.37 and 2 at 3.44 Å)"}, "shortest_distances_of_other_pairs_Å": {"Y–Ga": 3.84}, "lowest_mixture_of_other_formulas": [{"formula": "SrGa2Te4", "space_group": "Cccm", "share_of_atoms": 0.389, "formation_energy_eV_per_atom": -0.876, "structure_is_from": "the Materials Project"}, {"formula": "SrY2Te4", "space_group": "Pnma", "share_of_atoms": 0.389, "formation_energy_eV_per_atom": -1.789, "structure_is_by_analogy": true}, {"formula": "SrTe", "space_group": "Fm-3m", "share_of_atoms": 0.222, "formation_energy_eV_per_atom": -2.04, "structure_is_from": "the Materials Project"}], "energy_above_that_mixture_meV_per_atom": 9}, "notes_on_the_results": {"notes": ["Through its 8 Te, Sr1 shares faces with 3 Sr, edges with 3 Sr, 3 Y and 2 Ga, and corners with 4 Sr, 3 Y and 2 Ga. Through its 8 Te, Sr2 shares faces with 3 Sr and 1 Y, edges with 3 Sr and 2 Y, and corners with 4 Sr, 2 Y and 5 Ga. Through its 6 Te, Y shares a face with 1 Sr, edges with 5 Sr, 2 Y and 2 Ga, and corners with 5 Sr. Through its 4 Te, Ga shares edges with 2 Sr and 2 Y, and corners with 7 Sr and 2 Ga (Ga–Te–Ga 108°).", "The formation energy is relative to fcc Sr (ferromagnetic in r²SCAN+rVV10, unlike the real metal; the moments lower that metal by about 8 meV per Sr atom), hcp Y (ferromagnetic in r²SCAN+rVV10, unlike the real metal; the moments lower that metal by about 40 meV per Y atom), α-Ga and trigonal Te.", "No moments survive from a start with parallel spins.", "The band gap is direct, at Γ."], "on_the_method": {"known_error": "On compounds with a large volume per atom in our tests, it missed measured formation enthalpies by 0.06 eV per atom and volumes by 1.7% on average. Its competing phases and elements may have used any of our builds. Put on one zero, their energies agreed within 0.13 meV per atom in nine of ten, but about one magnetic run in fifty ended in another state."}}, "run_times": {"relaxation_and_ground_state": ["The learned potential PET-MAD, first guess at the structure, which DFT may not use (18 atoms): 11 s on 4 vCPUs (AMD EPYC).", "r²SCAN+rVV10 single point, 2 runs (18 atoms, 20 k-points): 22 s and 40 s (spin-polarised) on 4 vCPUs (AMD EPYC).", "r²SCAN+rVV10 single point (18 atoms, 80 k-points): 20 s on 16 vCPUs (AMD EPYC).", "r²SCAN+rVV10 relaxation (18 atoms, 40 k-points, 6 steps): 24 s on 16 vCPUs (AMD EPYC).", "r²SCAN+rVV10 single point with band energies, 2 runs (18 atoms, 80 k-points): 31 s (bands at 16 k-points) and 42 s (bands at 66 k-points) on 16 vCPUs.", "r²SCAN+rVV10+SOC single point with band energies, 2 runs (18 atoms, 20 k-points): 39 s (bands at 8 k-points) and 85 s (with a search for the band edges over many further k-points) on 16 vCPUs.", "Together these used 69 vCPU-minutes."]}}